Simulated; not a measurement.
{"formula": "C24H32N2NiO10", "space_group": "P-1", "property": "Bader charges", "method": {"name": "r²SCAN+rVV10, with Bader's analysis of the density", "program": "our DFT code", "known_error": "In our tests on over 100 crystals, our DFT code's and VASP's mean charges of an element differed by 0.01 e in the median, and by about 0.3 e at most, in perchlorates, where our DFT code's match a calculation with all the electrons."}, "notes": ["Sites are numbered by element in the order of the structure's list, and are given only where an element's atoms differ by 0.05 e or more.", "A Bader charge is not an oxidation state: in a salt it's usually smaller, and in an alloy it also counts how the atoms share the space.", "Our own script averages the atoms' charges, and gives any maximum of the density on a bond between two like atoms of a non-metal or metalloid to those atoms.", "The remaining notes are on the crystal's structure and ground state.", "Without a U, the gap in r²SCAN+rVV10 of a compound with moments on an open d shell can be several times too narrow.", "r²SCAN+rVV10 can choose the wrong magnetic order, or give one to a crystal that really has none."], "caution": "The crystal's structure or ground state is in some doubt; see the notes after the results.", "structure": {"cell": {"a": 7.158, "b": 8.685, "c": 10.76, "alpha": 78.7, "beta": 72.7, "gamma": 71.08}, "sites": [["N", "2i", 0.1005, 0.2199, 0.9371], ["H", "2i", 0.0205, 0.9505, 0.3612], ["H", "2i", 0.1242, 0.2638, 0.3917], ["H", "2i", 0.1476, 0.7185, 0.7141], ["H", "2i", 0.1828, 0.73, 0.1866], ["H", "2i", 0.199, 0.9391, 0.767], ["H", "2i", 0.1923, 0.9971, 0.5435], ["H", "2i", 0.2913, 0.4854, 0.3379], ["H", "2i", 0.2681, 0.6904, 0.4609], ["H", "2i", 0.338, 0.9759, 0.3046], ["H", "2i", 0.3608, 0.9009, 0.8504], ["H", "2i", 0.3597, 0.5701, 0.8656], ["H", "2i", 0.3338, 0.2138, 0.5991], ["H", "2i", 0.3629, 0.4102, 0.5344], ["H", "2i", 0.4581, 0.3196, 0.0231], ["H", "2i", 0.4312, 0.7125, 0.3027], ["H", "2i", 0.4964, 0.2415, 0.4414], ["Ni", "1a", 0, 0, 0], ["C", "2i", 0.0444, 0.3539, 0.8514], ["C", "2i", 0.0759, 0.369, 0.3235], ["C", "2i", 0.0755, 0.621, 0.734], ["C", "2i", 0.1118, 0.6319, 0.2087], ["C", "2i", 0.1382, 0.4838, 0.8228], ["C", "2i", 0.1701, 0.4959, 0.2933], ["C", "2i", 0.2432, 0.2139, 0.9948], ["C", "2i", 0.2904, 0.4708, 0.8855], ["C", "2i", 0.2902, 0.0686, 0.0935], ["C", "2i", 0.3433, 0.3356, 0.9715], ["C", "2i", 0.3789, 0.7541, 0.4003], ["C", "2i", 0.4432, 0.2794, 0.5402], ["O", "2i", 0.1245, 0.0306, 0.6315], ["O", "2i", 0.1975, 0.9624, 0.1096], ["O", "2i", 0.2311, 0.8845, 0.8514], ["O", "2i", 0.2706, 0.9247, 0.3898], ["O", "2i", 0.4151, 0.0609, 0.1573]], "relaxed_in": "r²SCAN+rVV10", "starting_structure": "a measured one from the Crystallography Open Database"}, "values": {"mean_charges_e": {"N": -1.29, "H": 0.24, "Ni": 1.33, "C": 0.26, "O": -1.25}, "charges_of_unlike_sites_e": {"H1": 0.62, "H2": 0.07, "H3": 0.08, "H4": 0.13, "H5": 0.65, "H6": 0.63, "H7": 0.05, "H8": 0.01, "H9": 0.64, "H10": 0.64, "H11": 0.09, "H12": 0.06, "H13": 0.01, "H14": 0.09, "H15": 0.02, "H16": 0.0, "C1": 0.49, "C2": -0.03, "C3": -0.04, "C4": -0.03, "C5": -0.01, "C6": -0.04, "C7": 0.58, "C8": -0.03, "C9": 1.74, "C10": 0.0, "C11": 0.5, "C12": -0.04, "O1": -1.26, "O2": -1.24, "O3": -1.26, "O4": -1.2, "O5": -1.28}, "mean_basin_volumes_Å3": {"N": 13.1, "H": 5.0, "Ni": 9.2, "C": 9.7, "O": 16.4}}, "ground_state": {"method": "r²SCAN+rVV10", "program": "our DFT code", "energy_above_hull_meV_per_atom": 125, "magnetic_order": "ferromagnetic", "kind_of_order_is_decided_in_this_method": false}, "notes_on_the_results": {"notes": ["The remaining notes are on the crystal's structure and ground state.", "Its volume ends 8% smaller than in the measured structure from which it began. The calculation leaves out thermal and zero-point expansion.", "The magnetic order is undecided, since the lowest states are too close to rank with confidence. The spins lie 7.2 Å or more apart and hardly couple, so they would be paramagnetic at all but the lowest temperatures.", "The gap depends on the order: in r²SCAN+rVV10 and on the same k-points, another state, with opposed spins and no net moment, has a gap that is 0.06 eV wider."]}, "run_times": {"this_property": ["Our DFT code, r²SCAN+rVV10 single point with Bader charges (69 atoms, 72 k-points, spin-polarised): 3.0 min on 16 vCPUs (Intel Xeon)."]}}